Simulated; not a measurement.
{"formula": "W2O3(PO4)2", "space_group": "P2_1/m", "property": "orbital make-up of the electronic states", "method": {"name": "r²SCAN, with Löwdin's projections of the states", "program": "our DFT code", "known_error": "In our tests on 61 crystals, our DFT code and VASP agreed within 0.05 eV on a centre and 1 point on a share nine times in ten, but another choice of orbitals often changes a share by 10 to 60% of itself, and typically moves a centre by 0.1 eV, or by 0.3 for an early metal's d and 0.7 for a metal's p."}, "notes": ["Our DFT code projects the states on free atoms' orbitals, made orthogonal by Löwdin's method, and our own script averages over energy, so counts and shares are approximate.", "A shell's centre is the mean energy of the middle 80% of its filled states, over all its element's atoms, and its marks are the means around their 10% and 90% points. Its count includes its share of the bonds, so a formally empty shell has one too.", "What a shell has below the lowest energy that is counted, as in the 2s bands of N, O and F, is left out, so its count can be short.", "Energies are from the valence-band top, and states are counted down to −12 eV. A shell may have gaps between its marks, so its centre is a mean and needn't be a level. Weight in a distant band can pull a mark far out, and the centre too.", "The shares of the highest filled and the lowest empty state are means over any states that are degenerate with them. Those within 0.3 eV can differ, since a flatter band nearby can outweigh that state.", "The rest of the states lies in shells that aren't named, such as most elements' outer s, or in no orbital, as between the atoms. Most metals' empty p shells aren't projected on, so their neighbours' counts and shares take in part of that weight.", "These states are calculated without spin–orbit coupling, which would split W 5d.", "The remaining notes are on the crystal's structure and ground state.", "The gap in r²SCAN is typically 20 to 30% too narrow, by our tests."], "caution": "The crystal's structure or ground state is in some doubt; see the notes after the results.", "values": {"filled_shells": {"W 5d": {"electrons_per_atom": 3.1, "centre_eV": -4.17, "lower_mark_eV": -7.5, "upper_mark_eV": -1.9}, "P 3p": {"electrons_per_atom": 1.0, "centre_eV": -5.37, "lower_mark_eV": -7.3, "upper_mark_eV": -2.1}, "O 2p": {"electrons_per_atom": 4.9, "centre_eV": -2.78, "lower_mark_eV": -6.7, "upper_mark_eV": -0.5}}, "shares_within_0.3_eV_of_the_valence_band_top_percent": {"O 2p": 98, "W 5d": 1, "the rest": 1}, "shares_within_0.3_eV_of_the_conduction_band_bottom_percent": {"W 5d": 72, "O 2p": 21, "P 3p": 3, "the rest": 4}, "shares_of_the_highest_filled_state_percent": {"O 2p": 99, "the rest": 1}, "shares_of_the_lowest_empty_state_percent": {"W 5d": 73, "O 2p": 20, "P 3p": 4, "the rest": 4}}, "structure": {"cell": {"a": 7.845, "b": 12.541, "c": 7.853, "beta": 92.47}, "sites": [["W", "2e", 0.3601, 0.25, 0.6989], ["W", "2e", 0.6353, 0.25, 0.3086], ["W", "4f", 0.1535, 0.0032, 0.1905], ["P", "2e", 0.0729, 0.25, 0.3464], ["P", "2e", 0.7503, 0.25, 0.8952], ["P", "4f", 0.2513, 0.0044, 0.6154], ["O", "2a", 0, 0, 0], ["O", "2e", 0.2069, 0.25, 0.8434], ["O", "2e", 0.2082, 0.25, 0.4938], ["O", "2e", 0.4496, 0.25, 0.1901], ["O", "2e", 0.5551, 0.25, 0.852], ["O", "2e", 0.5603, 0.25, 0.5176], ["O", "2e", 0.7782, 0.25, 0.0857], ["O", "2e", 0.8964, 0.25, 0.4127], ["O", "4f", 0.0742, 0.0267, 0.6691], ["O", "4f", 0.1044, 0.1514, 0.2346], ["O", "4f", 0.1692, 0.6523, 0.1869], ["O", "4f", 0.2617, 0.5043, 0.42], ["O", "4f", 0.3312, 0.5952, 0.6976], ["O", "4f", 0.3332, 0.0252, 0.0855], ["O", "4f", 0.3729, 0.0977, 0.6686]], "relaxed_in": "r²SCAN", "starting_structure": "a calculated one from the Materials Project"}, "ground_state": {"method": "r²SCAN", "program": "our DFT code", "energy_above_hull_meV_per_atom": 5, "magnetic_order": "none"}, "notes_on_the_results": {"notes": ["The remaining notes are on the crystal's structure and ground state.", "The crystal's relaxation began in space group P2_1 with 60 atoms in the primitive cell, and ended within 0.03 Å of the higher symmetry of space group P2_1/m.", "The crystal lies 5 meV per atom above another structure of this formula, one from the Materials Project in space group Pnma."]}, "run_times": {"this_property": ["Our DFT code, r²SCAN single point with density of states (60 atoms, 48 k-points, 245-point k-mesh for the density of states): 3.4 min on 16 vCPUs (AMD EPYC)."]}}